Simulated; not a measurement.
{"formula": "Yb2Pt2Pb", "space_group": "P4/mbm", "property": "orbital make-up of the electronic states", "method": {"name": "r²SCAN, with Löwdin's projections of the states", "program": "our DFT code", "known_error": "In our tests on 61 crystals, our DFT code and VASP agreed within 0.05 eV on a centre and 1 point on a share nine times in ten, but another choice of orbitals often changes a share by 10 to 60% of itself, and typically moves a centre by 0.1 eV, or by 0.3 for an early metal's d and 0.7 for a metal's p."}, "notes": ["Our DFT code projects the states on free atoms' orbitals, made orthogonal by Löwdin's method, and our own script averages over energy, so counts and shares are approximate.", "A shell's centre is the mean energy of the middle 80% of its filled states, over all its element's atoms, and its marks are the means around their 10% and 90% points. Its count includes its share of the bonds, so a formally empty shell has one too.", "Energies are from the Fermi level, and states are counted down to −12 eV, or −17 for Yb 5d, Pb 6s and Pb 6p. A shell may have gaps between its marks, so its centre is a mean and needn't be a level. Weight in a distant band can pull a mark far out, and the centre too.", "Densities of states are of both spins, and are converged to about 5%, except beside narrow peaks and in dips. Those at the Fermi level are averaged over about 0.1 eV, so beside a steep edge they take in its tail.", "The rest of the states lies in shells that aren't named, such as most elements' outer s, or in no orbital, as between the atoms. Most metals' empty p shells aren't projected on, so their neighbours' counts and shares take in part of that weight.", "The d shell of Yb is wide enough to take in part of the neighbours' states, so its weight in the filled states and at the Fermi level can be too high.", "The remaining notes are on the crystal's structure and ground state.", "r²SCAN binds trivalent Yb too weakly, by about 0.6 eV for each Yb atom beyond its usual error, and divalent YbCl₂ by 0.4, in our tests against measurement. It also puts Yb's filled 4f levels too high, which narrows the gap of a compound of divalent Yb or closes it."], "caution": "The crystal's structure or ground state is in some doubt; see the notes after the results.", "values": {"filled_shells": {"Yb 5d": {"electrons_per_atom": 1.9, "centre_eV": -3.36, "lower_mark_eV": -7.6, "upper_mark_eV": -0.6}, "Yb 4f": {"electrons_per_atom": 13.7, "centre_eV": -0.34, "lower_mark_eV": -0.5, "upper_mark_eV": -0.2}, "Pt 5d": {"electrons_per_atom": 9.1, "centre_eV": -3.12, "lower_mark_eV": -4.2, "upper_mark_eV": -1.7}, "Pb 6s": {"electrons_per_atom": 1.4, "centre_eV": -8.93, "lower_mark_eV": -10.0, "upper_mark_eV": -3.5}, "Pb 6p": {"electrons_per_atom": 2.4, "centre_eV": -2.85, "lower_mark_eV": -5.2, "upper_mark_eV": -0.5}}, "states_at_the_fermi_level_per_eV_per_atom": 1.08, "mean_states_per_eV_per_atom_in_ranges_from_the_fermi_level": {"−1.5 to 0 eV": 3.97, "−0.3 to 0 eV": 5.28, "0 to 0.3 eV": 0.85, "0 to 1.5 eV": 0.54}, "shares_at_the_fermi_level_percent": {"Yb 4f": 52, "Pb 6p": 15, "Yb 5d": 14, "Pt 5d": 12, "Pb 6s": 1, "the rest": 7}, "states_at_the_fermi_level_per_eV_per_atom_of_its_element": {"Yb 5d": 0.38, "Yb 4f": 1.39, "Pt 5d": 0.33, "Pb 6s": 0.036, "Pb 6p": 0.8}}, "structure": {"cell": {"a": 7.698, "c": 3.738}, "sites": [["Yb", "4g", 0.1692, 0.6692, 0], ["Pt", "4h", 0.3713, 0.8713, 0.5], ["Pb", "2b", 0, 0, 0.5]], "relaxed_in": "r²SCAN", "starting_structure": "a calculated one from the Materials Project"}, "ground_state": {"method": "r²SCAN", "program": "our DFT code", "energy_above_hull_meV_per_atom": 13, "magnetic_order": "none", "kind_of_order_is_decided_in_this_method": false}, "notes_on_the_results": {"notes": ["Within 1.5 eV of the Fermi level the density of states, per eV and atom and averaged over about 0.1 eV, is highest (21.90) at −0.35 eV. It stays above half of that from −0.42 to −0.23 eV. Within 1.5 eV of the Fermi level it is lowest (0.29) at −1.10 eV.", "These states are calculated without spin–orbit coupling, which would split Pb 6p, Pt 5d and Yb 4f.", "The remaining notes are on the crystal's structure and ground state.", "The crystal's relaxation began in space group P4_2/mnm with 20 atoms in the primitive cell, and ended within 0.03 Å of the higher symmetry of space group P4/mbm.", "The magnetic order is undecided, since the lowest states are too close to rank with confidence."]}, "run_times": {"this_property": ["Our DFT code, r²SCAN single point with density of states (20 atoms, 5×5×5 k-mesh, 9×9×9 k-mesh for the density of states): 66 s on 16 vCPUs (AMD EPYC)."]}}